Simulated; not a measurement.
{"formula": "Na5Co3F12", "space_group": "P-62m", "property": "Bader charges", "method": {"name": "r²SCAN+U (U = 2.3 eV on Co), with Bader's analysis of the density", "program": "our DFT code", "known_error": "In our tests on over 100 crystals, our DFT code's and VASP's mean charges of an element differed by 0.01 e in the median, and by about 0.3 e at most, in perchlorates, where our DFT code's match a calculation with all the electrons."}, "notes": ["A Bader charge is not an oxidation state: in a salt it's usually smaller, and in an alloy it also counts how the atoms share the space.", "Our own script averages the atoms' charges, and gives any maximum of the density on a bond between two like atoms of a non-metal or metalloid to those atoms.", "Electrons between the atoms, as in an electride, count as an atom's unless the density has a maximum there.", "The remaining notes are on the crystal's structure and ground state.", "r²SCAN+U can choose the wrong magnetic order, or give one to a crystal that really has none."], "caution": "The crystal's structure or ground state is in some doubt; see the notes after the results.", "values": {"mean_charges_e": {"Na": 0.91, "Co": 1.69, "F": -0.8}, "mean_basin_volumes_Å3": {"Na": 8.0, "Co": 8.6, "F": 14.1}}, "structure": {"cell": {"a": 9.308, "c": 3.173}, "sites": [["Na", "2c", "1/3", "2/3", 0], ["Na", "3f", 0.2887, 0, 0], ["Co", "3g", 0.6659, 0, 0.5], ["F", "3f", 0.5326, 0, 0], ["F", "3f", 0.8048, 0, 0], ["F", "6k", 0.2051, 0.4453, 0.5]], "relaxed_in": "r²SCAN+U (U = 2.3 eV on Co)", "starting_structure": "a calculated one from the Alexandria database"}, "ground_state": {"method": "r²SCAN+U", "program": "our DFT code", "energy_above_hull_meV_per_atom": 16, "magnetic_order": "ferromagnetic", "kind_of_order_is_decided_in_this_method": false}, "notes_on_the_results": {"notes": ["The remaining notes are on the crystal's structure and ground state.", "The magnetic order is undecided, since the lowest states are too close to rank with confidence.", "The crystal comes out as a metal with its U, which suits insulators: a U favours moments, and an order of charges or orbitals that would open a gap can be missed."]}, "run_times": {"this_property": ["Our DFT code, r²SCAN+U single point with Bader charges (20 atoms, 576 k-points, spin-polarised): 2.9 min on 16 vCPUs (Intel Xeon)."]}}